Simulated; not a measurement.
{"formula": "Zr2TiN", "space_group": "Immm", "property": "barrier to an atom's migration", "of": {"atom": "N", "mechanism": "interstitial", "path": "the easiest"}, "method": {"name": "r²SCAN in a supercell, on paths from nudged elastic bands in the learned potential PET-OMat", "program": "The DFT code, with UPET 0.3.1 and ASE 3.30 for the paths", "known_error": ""}, "notes": ["The barrier is the least energy, above the lowest form of one isolated interstitial, at which the hops that were found join into an endless path. The energy to make the interstitial, its binding to other defects, and zero-point motion are left out.", "The potential's own figures, the hops' lengths and the size corrections come from structures that the learned potential PET-OMat relaxed and DFT didn't. The potential was trained on PBE.", "Each energy has its own size correction, for the strain between the defect and its periodic copies, which the potential finds in a cell of 300 atoms.", "Within one search, any second potential only recalculates the energies, with no atom moved, and its figures aren't given here.", "The search follows a limited number of forms and hops, and can miss a lower path.", "Fixed settings of the search for hops, unless a run says otherwise: BFGS relaxes the defect's forms to 0.015 eV/Å or for 150 steps, whichever comes first. Each hop is first relaxed halfway along, in up to 5 of the roomiest ways past the atoms in between. Only hops that may bear on a barrier, and a few more, get a band, by one of those ways. Another way gets one only if its middle lies below that band's top, so a lower way can be missed. A band starts with 5 to 9 images between its ends, and has springs of 1 eV/Å² and the improved tangent. FIRE moves it to 0.3 eV/Å or for 25 steps, and then, with its top image climbing and looser limits for the others, to 0.04 eV/Å or for 80 steps. A band that passes a resting place is split there. A top image that hasn't settled is then moved on its own, by BFGS. A hop is given up if its ends relax to other places, if over 0.12 eV/Å is left on its top image, or if an atom jumps over 2.2 Å between images. In a larger cell BFGS relaxes each form and saddle to 0.01 eV/Å or for 110 steps, with a saddle kept from moving along its unstable mode, or along its band if none is found. It counts as lost there if its fastest atom's distance to one of its 4 nearest neighbours changes by over 0.3 Å. Any band still running 120 minutes into the search is stopped, and so is any relaxation at 180 minutes.", "Fixed settings of the denser bands in PET-OMat: up to 12 hops that still have no saddle, and may decide the easiest path or the barrier that was asked for, get such bands from two starts, and keep the lower. Those have 7 to 35 images between their ends, whatever number the run has set, and springs of 5 eV/Å². FIRE moves them whole for up to 250 steps, and only then do their top images climb, by BFGS. They are given up 220 minutes into the search, and in this potential the search's other two limits on time are 180 minutes longer than usual.", "Fixed settings of DFT's correction of a hop: it takes up to 10 quasi-Newton steps, which start from the potential's force constants and move no atom over 0.2 Å. They end once the next is predicted to change the energy by under 0.02 eV, or 0.06 after the last that is allowed, and that change is added. A saddle whose first forces reach 0.15 eV/Å (rms) is also tested by a step off it, if any step is left."], "values": {"barrier_eV": 1.75, "path_crosses_the_crystal": "along a", "hops_calculated_in_DFT": [{"between": "two like interstitial sites", "length_Å": 3.33, "direction": "along a", "saddle_above_the_lowest_form_eV": 1.75}], "neighbours_of_the_moving_atom": {"at_the_limiting_saddle": "1 Ti at 1.93 Å and 3 Zr at 2.04 to 2.23 Å", "nearest_other_atom_there": "N at 2.77 Å", "nearest_Ti_there_had_they_not_moved": "1.76 Å"}, "size_correction_in_the_barrier_eV": 0.01, "by_the_learned_potential_alone": {"barrier_eV": 1.82, "energies_along_the_limiting_hop_without_size_correction_eV": [0.0, 0.72, 1.8, 1.55, 1.3, 1.54, 1.81, 0.69, 0.0], "limiting_hop_bows_by_Å": 0.0}}, "structure": {"cell": {"a": 3.326, "b": 4.084, "c": 9.965}, "sites": [["Zr", "4i", 0, 0, 0.3471], ["Ti", "2a", 0, 0, 0], ["N", "2d", 0.5, 0, 0.5]], "relaxed_in": "r²SCAN", "starting_structure": "a calculated one from the Alexandria database"}, "ground_state": {"method": "r²SCAN", "program": "dft", "energy_above_hull_meV_per_atom": 31, "magnetic_order": "none"}, "notes_on_the_results": {"notes": ["The supercell has 60 atoms and repeats every 10.0 Å, with the crystal's lattice held. The interstitial is neutral, since the crystal is a metal. PET-MAD was tried first, but didn't reach the saddle of a hop that might decide the barrier.", "As the potential relaxes it, without DFT, the interstitial is at (0.00, 0.50, 0.33), with 2 Ti at 2.13 Å and 4 Zr at 2.19 to 2.32 Å.", "In the potential, and before any correction for the cell's size, the limiting hop has a resting place on the way, 0.51 eV below the saddle.", "On the potential's interstitial and saddle, r²SCAN found forces of 0.11 eV/Å (rms). Relaxing them in r²SCAN moved atoms by up to 0.10 Å. That took 1 step for the interstitial and 1 step for the saddle.", "Of 12 candidate hops, the potential has a finished band for 8. The search dropped 1 of the 12 beforehand, for lying over about 5 eV halfway or for sliding to another resting place. With no correction for the cell's size, it has the limiting hop's top at 1.81 eV. The lowest hops that this calculation left to the potential are one in which 2 atoms move, but not in step, by 3.13 and 3.13 Å, with its top at 2.32 eV; another in which 2 atoms move, but not in step, by 3.13 and 3.13 Å, at 2.32 eV; one of 3.38 Å along c, at 2.55 eV. Those with no finished band include one in which 2 atoms move, by 3.29 and 3.13 Å, whose roughly relaxed middle lies at 3.16 eV.", "Joining hops into one network in all three directions takes 3.66 eV, by a calculation that rests partly on structures which only the potential PET-MAD relaxed."]}, "run_times": {"this_property": ["The learned potential PET-MAD, relaxations and nudged elastic bands for an interstitial's hops, then single points of the smaller cell in PET-OMat (61 atoms, at least 8 paths, minima and saddles relaxed again with 301 atoms): 4.4 h on 16 vCPUs (AMD EPYC).", "The learned potential PET-OMat, relaxations and nudged elastic bands for an interstitial's hops, then single points of the smaller cell in PET-MAD (61 atoms, at least 8 paths, minima and saddles relaxed again with 301 atoms): 89 min on 16 vCPUs (Intel Xeon).", "The learned potential PET-OMat, finite-difference Hessian to precondition DFT's steps, 2 runs (61 atoms): 46 to 48 s each on 4 vCPUs (AMD EPYC).", "r²SCAN single point, 4 runs (61 atoms, 72 k-points): 43 s to 2.4 min each on 16 vCPUs, summing to 5.2 min.", "Together these used 96 vCPU-hours."]}}